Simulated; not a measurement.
{"formula": "TbPt2Si2", "space_group": "I4/mmm", "property": "electric field gradients and quadrupole couplings", "method": {"name": "r²SCAN", "program": "our DFT code", "known_error": "These runs use's own PAW data, which differ from the ground state's."}, "notes": ["The gradients are for atoms at rest. Vzz is the tensor's principal value of largest size.", "Spin–orbit coupling is left out, which can move the gradients at and beside Pt. In our tests it moved some heavy elements' by next to nothing, and Bi's in Bi₂Se₃ by over half.", "We haven't compared a gradient at Pt with measurement, so the known error doesn't cover it.", "In our tests on five metals of lanthanides with 4f in the core, each relaxed in both codes, our DFT code's and VASP's gradients at atoms other than the lanthanide and Pt differed by up to a quarter, and small ones and their asymmetries by more.", "The remaining notes are on the crystal's structure and ground state.", "A real form can lie above another if it is made at high pressure or temperature. DFT can also misrank two forms, as r²SCAN puts rutile above anatase, and hcp Co above bcc.", "Tb is calculated as trivalent, with its 4f electrons held in the core, so their moment and levels are left out. Its PAW file is pslibrary's, regenerated with an added f projector that was set by agreement with VASP.", "The ground state's values with spin–orbit coupling are our DFT code's without it, plus the changes that VASP finds in r²SCAN, since our DFT code can't add it with our PAW files that hold 4f electrons in the core."], "caution": "Some of these results are doubtful; see the notes after them.", "values": {"sites": {"Tb": {"Vzz_1e21_V_per_m2": null}, "Pt": {"Vzz_1e21_V_per_m2": -3.78, "asymmetry": 0.0, "Vzz_axis": "along c"}, "Si": {"Vzz_1e21_V_per_m2": 0.29, "asymmetry": 0.0}}}, "structure": {"cell": {"a": 4.171, "c": 9.834}, "sites": [["Tb", "2a", 0, 0, 0], ["Pt", "4d", 0, 0.5, 0.25], ["Si", "4e", 0, 0, 0.3815]], "relaxed_in": "r²SCAN", "starting_structure": "a calculated one from the Materials Project"}, "ground_state": {"method": "r²SCAN", "program": "our DFT code", "energy_above_hull_meV_per_atom": 74, "magnetic_order_without_4f_moments": "none"}, "notes_on_the_results": {"notes": ["In 10²¹ V/m², Vzz comes out as −2.41 (asymmetry 0.00) at Tb. That isn't given as a value, since the 4f electrons are frozen as a round shell, which leaves out their own gradient.", "By Löwdin's projections in our DFT code, Pt's d orbitals hold 9.01 electrons, and dxy + dx²−y² − (dxz + dyz)/2 − dz² is +0.01, with z along the axis of Vzz. These counts move charge from anions to cations, so they compare only between sites with like neighbours, and to about 0.03 electron. A positive imbalance makes Vzz more positive, but uneven p orbitals, which aren't counted, often outweigh it.", "The gradient at Pt is what is left of large parts that cancel.", "At Si, a coarser mesh of k-points may change the gradient by up to a quarter, or by 0.04 × 10²¹ V/m² where it is small.", "The remaining notes are on the crystal's structure and ground state.", "The crystal lies 74 meV per atom above another structure of this formula, one built by analogy with a form of YPt₂Si₂, in space group P4/nmm."]}, "run_times": {"this_property": ["Our DFT code, r²SCAN single point with electric field gradients (5 atoms, 4,800 k-points): 32 s on 4 vCPUs (Intel Xeon).", "Our DFT code, r²SCAN single point with electric field gradients on a coarser k-mesh as a check (5 atoms, 2,025 k-points): 12 s on 4 vCPUs (Intel Xeon).", "Our DFT code, r²SCAN single point (5 atoms, 1,125 k-points): 10 s on 4 vCPUs (AMD EPYC).", "Together these used 3.6 vCPU-minutes."]}}